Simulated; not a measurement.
{"formula": "DyCuSn", "space_group": "P6_3/mmc", "property": "band gap", "method": {"name": "HSE06, without phonons or spin–orbit coupling", "program": "our DFT code", "known_error": "In our tests HSE06 closed several narrow gaps, of up to 0.3 eV, and an optical one of 0.75 eV. A zero can also be false where the real crystal has a lower symmetry."}, "notes": ["The remaining notes are on the crystal's structure and ground state.", "A real form can lie above another if it is made at high pressure or temperature. DFT can also misrank two forms, as r²SCAN puts rutile above anatase, and hcp Co above bcc.", "Dy is calculated as trivalent, with its 4f electrons held in the core, so their moment and levels are left out. Its PAW file is pslibrary's, regenerated with an added f projector that was set by agreement with VASP.", "The ground state's values with spin–orbit coupling are our DFT code's without it, plus the changes that VASP finds in r²SCAN, since our DFT code can't add it with our PAW files that hold 4f electrons in the core."], "structure": {"cell": {"a": 4.466, "c": 7.507}, "sites": [["Dy", "2a", 0, 0, 0], ["Cu", "2c", "1/3", "2/3", 0.25], ["Sn", "2d", "1/3", "2/3", 0.75]], "relaxed_in": "r²SCAN", "starting_structure": "a calculated one from the Materials Project"}, "values": {"band_gap_eV": 0.0}, "ground_state": {"method": "r²SCAN", "program": "our DFT code", "energy_above_hull_meV_per_atom": 52, "band_gap_eV": 0.0, "band_gap_with_spin_orbit_eV": 0.0, "magnetic_order_without_4f_moments": "none"}, "notes_on_the_results": {"notes": ["The remaining notes are on the crystal's structure and ground state.", "The crystal lies 52 meV per atom above another structure of this formula, one from the Materials Project in space group P6_3mc."]}, "run_times": {"this_property": ["Our DFT code, HSE06 single point with band energies (6 atoms, 144 k-points, bands at 3 k-points): 64 s on 16 vCPUs (AMD EPYC)."]}}